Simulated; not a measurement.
{"formula": "C9H14N2O2", "space_group": "P-1", "property": "spin–orbit splittings at the band edges", "method": {"name": "r²SCAN with spin–orbit coupling", "program": "dft", "known_error": "In our tests on 11 semiconductors with no atom heavier than tellurium, r²SCAN's split-off energies were typically 5% under the measured ones (in Carrier and Wei, arXiv:cond-mat/0403409), while its gaps are usually too narrow, and its spin splittings have had only one test against measurement (Sakano et al., arXiv:1205.3005)."}, "notes": ["The bands, and so the gap, were made self-consistent with spin–orbit coupling, with no atom moved.", "The crystal has an inversion, which with time reversal keeps every level twofold, so no band's spins are split.", "Coordinates of k are in the reciprocal axes of the conventional cell.", "The remaining notes are on the crystal's structure and ground state.", "In a crystal of molecules, the gap in r²SCAN+rVV10 was typically 35 to 45% narrower than by G₀W₀ in our tests."], "structure": {"cell": {"a": 5.69, "b": 7.818, "c": 9.963, "alpha": 78.96, "beta": 89.28, "gamma": 82.06}, "sites": [["C", "2i", 0.0042, 0.3084, 0.2861], ["C", "2i", 0.0303, 0.1774, 0.7959], ["C", "2i", 0.0751, 0.6294, 0.2326], ["C", "2i", 0.1144, 0.4992, 0.7434], ["C", "2i", 0.2222, 0.1287, 0.9072], ["C", "2i", 0.2348, 0.5769, 0.118], ["C", "2i", 0.2402, 0.5831, 0.3587], ["C", "2i", 0.2736, 0.3094, 0.2833], ["C", "2i", 0.4162, 0.1285, 0.3114], ["H", "2i", 0.0432, 0.7597, 0.6133], ["H", "2i", 0.0446, 0.762, 0.7917], ["H", "2i", 0.1001, 0.1446, 0.6997], ["H", "2i", 0.1144, 0.9002, 0.1758], ["H", "2i", 0.1605, 0.1763, 0.9994], ["H", "2i", 0.2247, 0.4681, 0.6585], ["H", "2i", 0.2274, 0.4735, 0.8346], ["H", "2i", 0.2671, -0.0139, 0.9346], ["H", "2i", 0.3843, 0.1842, 0.8749], ["H", "2i", 0.3599, 0.0522, 0.4066], ["H", "2i", 0.3868, 0.0591, 0.2294], ["H", "2i", 0.3945, 0.8635, 0.6819], ["H", "2i", 0.4647, 0.3604, 0.0904], ["H", "2i", 0.4651, 0.3657, 0.4552], ["O", "2i", 0.2769, 0.6804, 0.0131], ["O", "2i", 0.2885, 0.6925, 0.4249], ["N", "2i", 0.3274, 0.4064, 0.1479], ["N", "2i", 0.3281, 0.4115, 0.3853]], "relaxed_in": "r²SCAN+rVV10", "starting_structure": "a measured one from the Crystallography Open Database"}, "values": {"r²SCAN_gap_without_the_coupling_eV": 4.69, "r²SCAN_gap_with_the_coupling_eV": 4.69, "valence_top_at": "zone-boundary point k = (0.5, 0, 0)", "conduction_bottom_at": "zone-boundary point k = (0, 0, 0.5)", "valence_spin_splitting_meV": 0, "valence_spin_splitting_coefficient_α_eV_Å": 0, "conduction_spin_splitting_meV": 0, "conduction_spin_splitting_coefficient_α_eV_Å": 0}, "ground_state": {"method": "r²SCAN+rVV10", "program": "dft", "energy_above_hull_meV_per_atom": 102, "magnetic_order": "none"}, "notes_on_the_results": {"notes": ["Without the coupling, neither edge is a threefold level that lies clear of the other bands, so no split-off energy is given."]}, "run_times": {"this_property": ["r²SCAN single point, 2 runs (54 atoms): 6 s (24 k-points) and 13 s (96 k-points) on 16 vCPUs (AMD EPYC).", "r²SCAN single point with band energies, 2 runs (54 atoms, 24 k-points): 13 s (bands at 125 k-points) and 22 s (bands at 81 k-points) on 16 vCPUs (AMD EPYC).", "r²SCAN+SOC single point with band energies (54 atoms, 24 k-points, with a search for the band edges over many further k-points): 23 s on 16 vCPUs (AMD EPYC).", "Together these used 21 vCPU-minutes."]}}